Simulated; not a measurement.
{"material": "amorphous Ba₄₀Al₃₅Hf₂₅ oxide", "family": "amorphous high-κ oxides", "design": {"base": "Hf", "second": "Ba", "second_percent": 40, "third": "Al", "third_percent": 35, "fourth": null, "fourth_percent": 0, "nitrogen": 0}, "nominal_atomic_percent": {"Al": 14.43, "Ba": 16.49, "Hf": 10.31, "O": 58.76}, "method": "One cell of this glass, which learned potentials quenched from the melt and DFT then relaxed. One cell's values scatter about the glass's. Springs kept the hot anions from pairing. So fast a quench leaves more disorder than a real glass has, and the composition may really crystallise or unmix. VASP then calculated the cells in r²SCAN+rVV10 at one k-point, without spin. A cell counts as relaxed if no force is over 0.15 eV/Å. A learned potential proposes how the ions follow a strain or a field, and directions in which it slides are pinned. That can leave one cell's modulus a fifth too high. The moduli are Voigt's averages, an upper bound. Neighbours are counted within 1.32 times the cation's usual distance to its three nearest anions, and their means are over the cations. The mean bond length averages each kind of bond's median. The formation energy is from the elements' crystals and molecules, whose runs had their own cutoff and k-meshes, with no correction. The electrons' responses are plain r²SCAN's. The spectrum is of independent electrons on a finer mesh, with the empty bands raised by HSE06's shift. Tauc's line is fitted where α is 30,000 to 200,000 per cm, and no gap is given where it ends well below the cells' lowest transitions. The index is at 633 nm, from ε∞ in a finite field, with that spectrum's dispersion.", "check_against_measurements": {"summary": "Against measurements on dense films and bulk glasses of oxides and oxynitrides, this method's mean error, and its root-mean-square error in a change, were: density 1% low and 5% (45 cases); Young's modulus 18% low and 21% (29 cases); index 1% high and 3% (34 cases); dielectric constant κ 3% low and 37% (76 cases); Tauc gap 13% low and 23% (31 cases, and 1 with no value). Over amorphous materials of all sorts, they were 1% high and 2% for 50 bond lengths, and 1% high and 13% for 53 coordination numbers. No formation energy or thermal conductivity was compared.", "properties": {"density": {"bar": "met", "least_change_taken_as_resolved": "12%"}, "Young's modulus": {"bar": "missed, with an error in a change of 21% (23% among films), against a bar of 11% and 64% for predicting no change", "least_change_taken_as_resolved": "26%"}, "refractive index": {"bar": "missed, with an error in a change of 4.1% among films, against a bar of 3.5% and 19% for predicting no change", "least_change_taken_as_resolved": "7%"}, "dielectric constant κ": {"bar": "missed, with an error in a change of 37% (45% among films), against a bar of 15% and 90% for predicting no change", "least_change_taken_as_resolved": "57%"}, "Tauc gap": {"bar": "missed, with an error in a change of 23%, against a bar of 9% and 39% for predicting no change", "least_change_taken_as_resolved": "26%"}, "mean bond length": {"bar": "missed, with an error in a change of 2.7% among films, against a bar of 2% and 22% for predicting no change", "least_change_taken_as_resolved": "4%"}, "mean coordination number": {"bar": "missed, with an error in a change of 13% (15% among films), against a bar of 10% and 69% for predicting no change", "least_change_taken_as_resolved": "17%"}}}, "atoms_in_the_cell": {"Al": 14, "Ba": 16, "Hf": 10, "O": 57}, "density_g_per_cm3": 5.444, "youngs_modulus_gpa": 78.234, "mean_coordination": 5.55, "mean_bond_length_angstrom": 2.349, "formation_energy_ev_per_atom": -3.361, "static_dielectric_constant": 11.76, "refractive_index": 1.795, "tauc_gap_ev": 5.178, "bulk_modulus_gpa": 66.433, "shear_modulus_gpa": 30.004, "electronic_dielectric_constant": 3.145, "hse06_gap_between_levels_at_gamma_ev": 4.673, "failures": [], "structure_from_the_learned_potential": {"cubic_cell_side_angstrom": 11.726, "positions_angstrom": {"Al": [[8.124, 9.202, 3.731], [10.129, 2.93, 4.901], [3.186, 9.711, 9.874], [0.561, 0.75, 5.643], [8.517, 1.044, 0.913], [1.227, 8.494, 0.093], [0.19, 5.41, 11.56], [9.717, 11.702, 4.018], [6.675, 5.086, 1.776], [8.475, 9.844, 9.443], [5.867, 7.532, 3.289], [9.81, 3.844, 2.082], [3.192, 10.771, 0.926], [5.721, 0.671, 2.25]], "Ba": [[11.473, 3.308, 7.878], [10.219, 6.846, 2.61], [7.843, 5.505, 6.372], [0.924, 10.208, 3.192], [0.362, 11.417, 9.454], [0.413, 1.961, 0.506], [5.612, 6.12, 9.947], [10.014, 9.274, 6.467], [4.34, 10.456, 4.567], [6.32, 9.554, 0.619], [1.362, 4.275, 3.83], [8.663, 4.031, 10.795], [5.35, 1.286, 10.252], [5.557, 9.352, 7.765], [1.89, 7.27, 8.177], [7.294, 1.318, 6.145]], "Hf": [[4.747, 2.996, 4.397], [8.74, 0.884, 9.688], [4.247, 3.552, 1.339], [4.304, 6.703, 5.471], [9.553, 7.204, 9.453], [4.214, 4.119, 7.175], [2.633, 3.518, 9.735], [9.865, 9.965, 0.874], [2.999, 0.592, 7.195], [2.611, 7.039, 2.128]], "O": [[7.561, 1.864, 8.555], [5.71, 4.141, 2.972], [8.184, 8.538, 8.327], [8.411, 4.82, 1.662], [11.544, 8.983, 0.983], [5.218, 1.824, 1.082], [1.529, 9.128, 10.255], [2.631, 8.957, 1.17], [3.598, 2.386, 6.234], [4.953, 6.049, 7.3], [8.152, 5.859, 9.114], [8.63, 8.977, 2.002], [9.603, 10.969, 8.685], [6.391, 6.825, 1.82], [5.901, 3.648, 6.012], [10.345, 11.133, 2.46], [6.166, 6.809, 4.852], [1.123, 7.06, 3.316], [10.925, 7.354, 8.088], [1.689, 11.572, 1.162], [7.332, 0.088, 1.787], [0.85, 4.263, 10.4], [9.548, 11.654, 11.605], [8.474, 10.645, 4.662], [7.15, 10.84, 9.926], [4.853, 11.615, 6.831], [3.296, 2.822, 3.041], [4.549, 11.026, 2.03], [11.282, 4.475, 1.221], [3.943, 10.718, 11.084], [9.472, 3.553, 6.375], [9.199, 1.59, 4.311], [5.798, 4.569, 0.322], [6.393, 9.169, 3.456], [9.654, 2.248, 1.46], [0.776, 0.858, 7.36], [4.592, 3.85, 9.175], [10.276, 4.22, 3.711], [0.089, 2.373, 5.147], [10.422, 1.948, 9.795], [2.168, 0.019, 5.335], [3.504, 4.891, 5.245], [4.081, 7.572, 3.443], [2.823, 10.668, 8.446], [3.509, 8.303, 6.237], [2.342, 4.639, 7.983], [11.137, 11.305, 5.036], [1.311, 6.75, 0.3], [9.236, 8.904, 10.764], [3.015, 2.992, 11.605], [10.479, 6.151, 10.873], [5.577, 1.225, 3.941], [7.725, 1.741, 11.251], [3.08, 5.215, 1.816], [4.158, 8.284, 9.574], [9.006, 7.916, 4.548], [2.644, 1.738, 8.981]]}}, "structure_relaxed_by_dft": {"cubic_cell_side_angstrom": 11.715, "positions_angstrom": {"Al": [[8.111, 9.198, 3.713], [10.118, 2.93, 4.899], [3.197, 9.701, 9.869], [0.562, 0.74, 5.631], [8.514, 1.033, 0.922], [1.232, 8.488, 0.096], [0.191, 5.418, 11.551], [9.699, 11.696, 4.011], [6.65, 5.078, 1.765], [8.467, 9.846, 9.439], [5.859, 7.517, 3.276], [9.791, 3.842, 2.088], [3.192, 10.766, 0.928], [5.719, 0.658, 2.251]], "Ba": [[11.477, 3.293, 7.874], [10.206, 6.841, 2.593], [7.84, 5.499, 6.363], [0.919, 10.198, 3.184], [0.375, 11.41, 9.461], [0.388, 1.954, 0.498], [5.625, 6.104, 9.929], [9.996, 9.274, 6.457], [4.352, 10.443, 4.565], [6.297, 9.527, 0.607], [1.359, 4.265, 3.821], [8.69, 4.026, 10.795], [5.352, 1.305, 10.237], [5.551, 9.358, 7.761], [1.897, 7.261, 8.175], [7.285, 1.313, 6.149]], "Hf": [[4.735, 2.985, 4.393], [8.738, 0.889, 9.69], [4.234, 3.532, 1.341], [4.297, 6.699, 5.46], [9.544, 7.216, 9.448], [4.215, 4.115, 7.158], [2.627, 3.514, 9.718], [9.862, 9.959, 0.866], [2.992, 0.593, 7.185], [2.606, 7.03, 2.121]], "O": [[7.562, 1.891, 8.56], [5.692, 4.135, 2.965], [8.175, 8.536, 8.328], [8.39, 4.818, 1.671], [11.536, 8.97, 0.985], [5.205, 1.803, 1.08], [1.54, 9.115, 10.244], [2.633, 8.953, 1.171], [3.583, 2.383, 6.224], [4.958, 6.04, 7.287], [8.169, 5.845, 9.101], [8.621, 8.97, 1.991], [9.593, 10.97, 8.674], [6.363, 6.82, 1.791], [5.903, 3.625, 6.007], [10.324, 11.137, 2.452], [6.164, 6.799, 4.842], [1.122, 7.046, 3.321], [10.926, 7.372, 8.087], [1.677, 11.56, 1.142], [7.326, 0.072, 1.782], [0.849, 4.281, 10.386], [9.547, 11.652, 11.587], [8.456, 10.637, 4.654], [7.146, 10.847, 9.925], [4.864, 11.629, 6.833], [3.281, 2.797, 3.039], [4.543, 11.006, 2.036], [11.253, 4.481, 1.21], [3.947, 10.716, 11.076], [9.477, 3.552, 6.381], [9.183, 1.595, 4.314], [5.776, 4.548, 0.315], [6.382, 9.157, 3.434], [9.644, 2.246, 1.468], [0.77, 0.843, 7.348], [4.583, 3.829, 9.157], [10.265, 4.224, 3.715], [0.086, 2.362, 5.134], [10.428, 1.959, 9.818], [2.172, 0.011, 5.331], [3.506, 4.878, 5.231], [4.074, 7.556, 3.445], [2.843, 10.645, 8.433], [3.498, 8.293, 6.241], [2.338, 4.637, 7.971], [11.121, 11.293, 5.024], [1.324, 6.743, 0.301], [9.224, 8.908, 10.761], [3.003, 2.99, 11.588], [10.476, 6.189, 10.883], [5.574, 1.218, 3.937], [7.724, 1.745, 11.253], [3.07, 5.198, 1.828], [4.187, 8.278, 9.598], [8.997, 7.915, 4.538], [2.612, 1.724, 8.972]]}}, "run_times": ["melt and quench on the learned potential PET-MAD-S 1.6 (with VASP's single points, to correct its pressure), 6 runs (97 atoms): 7,459 to 11,341 s each on 4 vCPUs (AMD EPYC).", "r²SCAN+rVV10 relaxation in VASP, 6 runs (97 atoms): 380 to 1,898 s each on 16 vCPUs (AMD EPYC, Intel Xeon).", "r²SCAN response to a field in VASP, 4 runs (97 atoms): 1,525 to 2,359 s each on 16 vCPUs (AMD EPYC).", "r²SCAN+rVV10 force constants in VASP, 4 runs (97 atoms): 795 to 1,062 s each on 16 vCPUs (AMD EPYC).", "r²SCAN+rVV10 elastic constants in VASP, 6 runs (97 atoms): 989 to 1,733 s each on 16 vCPUs (AMD EPYC, Intel Xeon).", "HSE06 levels in VASP, 4 runs (97 atoms): 199 to 274 s each on 16 vCPUs (AMD EPYC, Intel Xeon).", "r²SCAN optical spectrum in VASP, 4 runs (97 atoms): 908 to 1,388 s each on 16 vCPUs (AMD EPYC)."]}